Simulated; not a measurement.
{"reaction": "Ge(mmp)2 → Ge(mmp) + mmp", "what": "Loss of mmp from bis(1-methoxy-2-methyl-2-propoxo)germanium as a radical, in the gas", "ligands": {"mmp": "1-methoxy-2-methyl-2-propoxo"}, "about": "Each species is calculated as one uncharged molecule in vacuum, in its lowest form found, whatever its form in a real solid, liquid or vapour. Molecules are chosen to fill series, and some have never been made.", "series": ["Loss of mmp from M(mmp)2 as a radical, in the gas", "Loss of X from GeX2 as a radical, in the gas"], "method": {"program": "The DFT code, in Gaussian basis sets, with all electrons and scalar relativity (X2C).", "structures": "Shapes, conformers and spins were searched with the learned potential OrbMol-v2. The lowest few of each spin were then relaxed in PBE0-D3(BJ), which also gave the harmonic vibrations. That used x2c-TZVPPall on C and H, and the energies' basis on other atoms.", "energies": "Single points on those structures, each with a search for lower electronic states, in x2c-TZVPPall (quadruple zeta from K on) with added diffuse functions, and with no counterpoise correction. Open shells are unrestricted, and so is a singlet where that lowers it. Each species has the spin that is lowest in ωB97M-V, which is the main method. ωB97M(2) is a double hybrid.", "CCSD(T)": "On restricted Hartree–Fock orbitals, in x2c-TZVPPall, plus MP2's change on going to x2c-QZVPPall with added diffuse functions. Hf to Hg instead have cc-pwCVTZ-PP and cc-pwCVQZ-PP, with core potentials. The valence is correlated, with any shells just under it, and the rest is frozen. It isn't extrapolated to a complete basis.", "thermal_terms": "An ideal gas at 1 bar, of rigid rotors with PBE0-D3(BJ)'s unscaled harmonic vibrations. The entropy of modes under about 100 cm⁻¹ is damped by Grimme's formula. Only one conformer counts, so entropies and free energies of floppy molecules are rough. All the methods share these terms, and the spin–orbit shift.", "charges_and_bond_orders": "Intrinsic charges and spin populations come from the DFT code's own form of intrinsic atomic orbitals, and bond orders are Wiberg–Mayer indices in similar orbitals.", "spin_orbit_coupling": "Only degenerate radicals' first-order lowering is counted, from their PBE0 orbitals, or for a free atom from the DFT code's built-in PBE atom."}, "check_against_measurements": "This reaction counts as unchecked, as the check had too few cases like it. On 36 measured main-group bond enthalpies (nearly all to H, halogens or alkyls, and none of them to Ga or In), ωB97M-V is off by a mean of 10 kJ/mol (3.1%), and passes the marks that were set beforehand.", "check_of_the_search": "Of 139 random reactions that were searched again, with 2.5 times the effort and other random starts, 0 of 263 species and 2 of 32 saddles came out over 4 kJ/mol lower. The largest fall in a barrier was 41 kJ/mol (13%). The reaction enthalpies moved by a mean of 0.1 kJ/mol (0.04%). That leaves out 1 whose repeat hadn't ended.", "products_less_reactants": {"enthalpy_at_298_K_kJ_per_mol": {"ωB97M-V": 406.5, "PBE0-D3(BJ)": 378.6, "r²SCAN-D4": 376.3, "ωB97M(2)": 413.9, "CCSD(T)": 413.3}, "agreement": "The 5 values agree on its sign. They span 38 kJ/mol, or 9% of ωB97M-V's.", "its_parts_kJ_per_mol": {"ωB97M-V electronic energy": 416.4, "spin–orbit shift": 0.0, "PBE0-D3(BJ) zero-point energy": -10.7, "heating to 298 K": 0.7}, "PBE0-D3(BJ)_entropy_at_298_K_J_per_mol_K": 225, "ωB97M-V_Gibbs_energy_at_1_bar_kJ_per_mol": {"298 K": 339, "500 K": 292, "700 K": 245}, "D3(BJ)_dispersion's_part_of_PBE0's_value_kJ_per_mol": 21.6}, "the_broken_bond_in_PBE0-D3(BJ)": {"ligand": "mmp", "binds": "by 2 of its 2 possible donor atoms", "distances_Å": {"Ge–O": [1.854, 2.357]}, "sum_of_those_bonds'_orders": 0.95, "ligand's_intrinsic_charge_e": -0.38, "ligand's_Bader_charge_e": -0.66, "electronic_energy_to_part_the_unrelaxed_fragments_kJ_per_mol": 412, "their_relaxation_afterwards_kJ_per_mol": {"the rest": -5, "the ligand": -19}}, "ceilings_on_the_rate": {"method": "A rough ceiling, as no path was searched: the equilibrium constant, times the rate at which the two products would rejoin if every collision of hard spheres 5 Å across did so, and at most kT/h. A barrier to rejoining, a change of spin or the need to line up makes the real rate lower, perhaps by powers of ten. It's the forward rate alone, in the high-pressure limit, so a small molecule at a reactor's pressure can be far slower, and a surface far faster. The rates aren't checked against measurements, and an error of 10 kJ/mol changes one 8-fold at 300 °C. The methods share their entropies, whose error can be tenfold too, and isn't in the spread.", "200 °C": {"log10_of_the_rate_per_s": {"ωB97M-V": -23.2, "PBE0-D3(BJ)": -20.2, "r²SCAN-D4": -19.9, "ωB97M(2)": -24.1, "CCSD(T)": -24.0}, "spread_across_methods_in_powers_of_ten": 4.1, "in_ωB97M-V": {"set_by": "the products' parting", "ΔH_kJ_per_mol": 405, "log10_of_the_prefactor_of_exp(−ΔH/RT)_per_s": 21.4}}, "300 °C": {"log10_of_the_rate_per_s": {"ωB97M-V": -15.4, "PBE0-D3(BJ)": -12.9, "r²SCAN-D4": -12.7, "ωB97M(2)": -16.1, "CCSD(T)": -16.0}, "spread_across_methods_in_powers_of_ten": 3.4, "in_ωB97M-V": {"set_by": "the products' parting", "ΔH_kJ_per_mol": 404, "log10_of_the_prefactor_of_exp(−ΔH/RT)_per_s": 21.4}}, "400 °C": {"log10_of_the_rate_per_s": {"ωB97M-V": -9.9, "PBE0-D3(BJ)": -7.7, "r²SCAN-D4": -7.6, "ωB97M(2)": -10.5, "CCSD(T)": -10.4}, "spread_across_methods_in_powers_of_ten": 2.9, "in_ωB97M-V": {"set_by": "the products' parting", "ΔH_kJ_per_mol": 402, "log10_of_the_prefactor_of_exp(−ΔH/RT)_per_s": 21.3}}}, "species": [{"species": "Ge(mmp)2", "name": "bis(1-methoxy-2-methyl-2-propoxo)germanium", "formula": "C10H22GeO4", "spin": "singlet", "spins_tried": ["singlet", "triplet"], "starts_relaxed": {"by the learned potential": 38, "by DFT, until clearly higher": 5}, "in_PBE0-D3(BJ)": {"bonds_to_the_centre": [{"ligand": "mmp", "count": 2, "binds": "by 2 of its 2 possible donor atoms", "distances_Å": {"Ge–O": [1.854, 2.357]}, "sum_of_those_bonds'_orders": 0.95, "ligand's_intrinsic_charge_e": -0.38}], "angles_degrees": {"O–Ge–O": [78, 82, 98, 148]}, "centre's_charge_e": {"intrinsic": 0.76, "Bader": 1.32}, "dipole_moment_D": 1.61, "highest_filled_level_eV": -5.94, "orbital_gap_eV": 5.73, "zero_point_energy_kJ_per_mol": 836.7, "entropy_at_298_K_J_per_mol_K": 577, "strongest_harmonic_infrared_bands_[cm⁻¹,km/mol]": [[996, 221], [1151, 210], [1209, 225], [3032, 148], [3126, 112]], "atoms_Å": "Ge 0.000 0.000 0.000; O 0.882 -1.583 0.393; C 2.197 -1.580 0.883; C 2.401 -2.838 1.713; C 3.189 -1.540 -0.275; C 2.377 -0.364 1.784; O 1.969 0.772 1.040; C 1.883 1.949 1.817; H 1.673 -2.875 2.525; H 2.254 -3.715 1.082; H 3.407 -2.884 2.138; H 3.003 -2.387 -0.937; H 4.222 -1.594 0.078; H 3.069 -0.622 -0.852; H 3.420 -0.242 2.095; H 1.737 -0.461 2.668; H 1.157 1.822 2.623; H 1.553 2.749 1.155; H 2.866 2.200 2.227; O -0.693 0.324 1.689; C -1.929 -0.212 2.083; C -1.921 -0.370 3.595; C -3.065 0.711 1.649; C -2.086 -1.588 1.447; O -1.870 -1.432 0.055; C -1.777 -2.659 -0.639; H -1.789 0.608 4.060; H -1.093 -1.010 3.903; H -2.856 -0.801 3.962; H -3.094 0.798 0.563; H -4.034 0.344 1.994; H -2.899 1.704 2.069; H -3.086 -2.001 1.618; H -1.330 -2.271 1.851; H -1.601 -2.425 -1.688; H -0.943 -3.252 -0.256; H -2.714 -3.215 -0.544"}}, {"species": "Ge(mmp)", "name": "(1-methoxy-2-methyl-2-propoxo)germanium", "formula": "C5H11GeO2", "spin": "doublet", "⟨S²⟩_in_ωB97M-V": 0.753, "spins_tried": ["doublet", "quartet"], "starts_relaxed": {"by the learned potential": 50, "by DFT, until clearly higher": 2}, "in_PBE0-D3(BJ)": {"bonds_to_the_centre": [{"ligand": "mmp", "count": 1, "binds": "by 2 of its 2 possible donor atoms", "distances_Å": {"Ge–O": [1.831, 2.235]}, "sum_of_those_bonds'_orders": 1.18, "ligand's_intrinsic_charge_e": -0.29}], "angles_degrees": {"O–Ge–O": [79]}, "centre's_charge_e": {"intrinsic": 0.29, "Bader": 0.63}, "centre's_intrinsic_spin_population": 0.93, "dipole_moment_D": 3.99, "highest_filled_level_eV": -3.75, "orbital_gap_eV": 2.93, "zero_point_energy_kJ_per_mol": 417.4, "entropy_at_298_K_J_per_mol_K": 419, "strongest_harmonic_infrared_bands_[cm⁻¹,km/mol]": [[642, 72], [991, 133], [1146, 122], [1205, 89], [3032, 74]], "atoms_Å": "Ge 0.000 0.000 0.000; O -0.028 1.732 -0.592; C 1.071 2.193 -1.339; C 1.017 3.710 -1.382; C 1.057 1.612 -2.750; C 2.323 1.757 -0.583; O 2.183 0.367 -0.307; C 3.125 -0.137 0.620; H 1.883 4.127 -1.902; H 0.116 4.023 -1.909; H 0.979 4.115 -0.370; H 1.115 0.523 -2.722; H 0.124 1.889 -3.241; H 1.891 1.994 -3.343; H 3.236 1.913 -1.167; H 2.391 2.304 0.364; H 4.137 -0.025 0.222; H 3.042 0.385 1.577; H 2.908 -1.194 0.761"}}, {"species": "mmp", "name": "1-methoxy-2-methyl-2-propoxyl radical", "formula": "C5H11O2", "smiles": "COCC(C)(C)[O]", "spin": "doublet", "⟨S²⟩_in_ωB97M-V": 0.755}], "run_times": ["search over shapes, conformers and spins, with the learned potential OrbMol-v2, 3 runs (18 to 37 atoms): 52 to 264 s each on 4 vCPUs (AMD EPYC).", "PBE0-D3(BJ) relaxations and vibrations, in the DFT code (37 atoms): 955 s on 16 vCPUs (Intel Xeon).", "single points in four functionals, with PBE0's charges and bond orders, in the DFT code (37 atoms): 321 s on 16 vCPUs (AMD EPYC).", "PBE0-D3(BJ) relaxations and vibrations, in the DFT code, 2 runs (18 to 19 atoms): 111 to 291 s each on 8 vCPUs (AMD EPYC).", "single points in four functionals, with PBE0's charges and bond orders, in the DFT code, 2 runs (18 to 19 atoms): 78 to 194 s each on 8 vCPUs (AMD EPYC).", "CCSD(T) in a triple-zeta basis, and MP2 in a quadruple-zeta one, in the DFT code, 2 runs (19 to 37 atoms): 42 to 91 s each on one H200.", "CCSD(T) in a triple-zeta basis, and MP2 in a quadruple-zeta one, in the DFT code (18 atoms): 1,728 s on 16 vCPUs (AMD EPYC).", "PBE0-D3(BJ) single points of the two unrelaxed fragments, in the DFT code (19 atoms): 16 s on 16 vCPUs (AMD EPYC)."]}